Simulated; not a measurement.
{"formula": "Sc5NiRu4", "space_group": "P4/mmm", "property": "magnetic ground state among collinear orders", "method": {"name": "r²SCAN", "program": "dft", "known_error": "On metals of V to Ni other than oxides and halides in our tests, it told rightly whether a magnet has a net moment or is an antiferromagnet in 82 of 96, made strong magnets' net moments 14% too large on average, and gave moments to 13 of 22 that have no magnetic order. Its competing phases and elements may have used any of our builds. Put on one zero, their energies agreed within 0.13 meV per atom in nine of ten, but about one magnetic run in fifty ended in another state."}, "values": {"magnetic_order": "none", "kind_of_order_is_decided_in_this_method": true, "net_moment_μB_per_formula_unit": 0.0}, "structure": {"cell": {"a": 3.197, "c": 15.791}, "sites": [["Sc", "1a", 0, 0, 0], ["Sc", "2g", 0, 0, 0.201], ["Sc", "2g", 0, 0, 0.4001], ["Ni", "1d", 0.5, 0.5, 0.5], ["Ru", "2h", 0.5, 0.5, 0.1015], ["Ru", "2h", 0.5, 0.5, 0.3058]], "relaxed_in": "r²SCAN", "starting_structure": "a calculated one from the Open Quantum Materials Database"}, "ground_state": {"method": "r²SCAN", "program": "dft", "energy_above_hull_meV_per_atom": 7}, "notes_on_the_results": {"notes": ["No lower state came from starting with parallel spins."]}}